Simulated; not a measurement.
{"formula": "CuAu8Si2", "space_group": "Immm", "property": "electric field gradients and quadrupole couplings", "method": {"name": "r²SCAN", "program": "dft", "known_error": "These runs use's own PAW data, which differ from the ground state's."}, "notes": ["The gradients are for atoms at rest. Vzz is the tensor's principal value of largest size. A coupling is the size of eQVzz/h, for the isotope's tabulated quadrupole moment Q (Stone, IAEA, INDC(NDS)-0833, 2021). A site's number counts its element's sites in the structure's order.", "Spin–orbit coupling is left out, which can move the gradients at and beside Au. In our tests it moved some heavy elements' by next to nothing, and Bi's in Bi₂Se₃ by over half."], "caution": "Some of these results are doubtful; see the notes after them.", "values": {"sites": {"Cu": {"Vzz_1e21_V_per_m2": -1.74, "asymmetry": 0.22, "isotope": "63Cu", "quadrupole_coupling_size_MHz": 9.25, "highest_NQR_line_MHz": 4.66}, "Au1": {"Vzz_1e21_V_per_m2": -16.3, "asymmetry": 0.51, "Vzz_axis": "along a", "isotope": "197Au", "quadrupole_coupling_size_MHz": 215, "highest_NQR_line_MHz": 112}, "Au2": {"Vzz_1e21_V_per_m2": -10.5, "asymmetry": 0.41, "Vzz_axis": "along a", "isotope": "197Au", "quadrupole_coupling_size_MHz": 139, "highest_NQR_line_MHz": 71.2}, "Au3": {"Vzz_1e21_V_per_m2": 9.33, "asymmetry": 0.68, "Vzz_axis": "at 72° to its shortest bond (to Si)", "isotope": "197Au", "quadrupole_coupling_size_MHz": 123, "highest_NQR_line_MHz": 66.3}, "Si": {"Vzz_1e21_V_per_m2": -1.68, "asymmetry": 0.79}}}, "structure": {"cell": {"a": 4.525, "b": 7.891, "c": 10.762}, "sites": [["Cu", "2a", 0, 0, 0], ["Au", "4h", 0, 0.2899, 0.5], ["Au", "4i", 0, 0, 0.2672], ["Au", "8l", 0, 0.3199, 0.1328], ["Si", "4j", 0.5, 0, 0.1711]], "relaxed_in": "r²SCAN", "starting_structure": "a calculated one from the Alexandria database"}, "ground_state": {"method": "r²SCAN", "program": "dft", "energy_above_hull_meV_per_atom": 109, "magnetic_order": "none"}, "notes_on_the_results": {"notes": ["By Löwdin's projections in the DFT code, Au1's d orbitals hold 9.62 electrons, and dxy + dx²−y² − (dxz + dyz)/2 − dz² is −0.07, with z along the axis of Vzz; Au2's d orbitals hold 9.66 electrons, and dxy + dx²−y² − (dxz + dyz)/2 − dz² is +0.13, with z along the axis of Vzz; Au3's d orbitals hold 9.72 electrons, and dxy + dx²−y² − (dxz + dyz)/2 − dz² is −0.05, with z along the axis of Vzz. These counts move charge from anions to cations, so they compare only between sites with like neighbours, and to about 0.03 electron. A positive imbalance makes Vzz more positive, but uneven p orbitals, which aren't counted, often outweigh it.", "The gradient at Au1, Au2 and Au3 is less sure than the known error says. Those of linear gold(I) were 11 to 38% too small, and those of square-planar gold(III) up to 1.9 mm/s off, most of all where the measured one is near zero.", "At Cu and Si, a coarser mesh of k-points may change the gradient by up to a quarter, or by 0.04 × 10²¹ V/m² where it is small.", "The remaining notes are on the crystal's structure and ground state.", "The crystal's relaxation began in space group C2/m with 11 atoms in the primitive cell, and ended within 0.03 Å of the higher symmetry of space group Immm."]}, "run_times": {"this_property": ["r²SCAN single point with electric field gradients (11 atoms, 1,008 k-points): 1.8 min on 16 vCPUs (Intel Xeon).", "r²SCAN single point with electric field gradients on a coarser k-mesh as a check (11 atoms, 539 k-points): 2.4 min on 4 vCPUs (Intel Xeon).", "r²SCAN single point (11 atoms, 539 k-points): 31 s on 16 vCPUs (Intel Xeon).", "Together these used 46 vCPU-minutes."]}}